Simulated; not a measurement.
{"material": "amorphous Mg₀.₇Hf₀.₃O₁.₃ on monolayer MoS₂", "family": "amorphous insulators on monolayer channels", "design": {"channel": "MoS2", "host": "Mg", "guest": "Hf", "share": 0.3, "nitrogen": 0}, "what": "one periodic stack of amorphous Mg₀.₇Hf₀.₃O₁.₃ and monolayer MoS₂, with two interfaces", "formula": "Hf17Mg39Mo12H8O77S24", "method": "A stack is periodic, with one perfect trigonal prismatic sheet of 12 formula units between the two faces of a film of the insulator. The film was melted and quenched alone by the learned potential PET-MAD, with every mass set to 25 u, and four hydrogens on each face, which extra anions balance (two H₂O in an oxide). Restraints kept it within 21 Å, the anions apart, and each hydrogen on an anion near its face. That potential, with D3's dispersion, laid the sheet on the film and set the stack's height. Then r²SCAN+rVV10 relaxed its atoms for up to about eight steps at Γ, and r²SCAN at one other k-point lined up the sheet and the film's middle by the potentials at their atoms. The insulator's edges are medians over 6 cells of the glass alone, which PET-MAD quenched and r²SCAN relaxed. They are from PBE0 with 1/ε∞ of exact exchange, in one snapshot of PET-MAD's zero-point and 300 K vibrations. The sheet is cut from the 2H crystal, as r²SCAN+rVV10 relaxes that. Its edges are the free sheet's in HSE06, each moved as spin–orbit coupling moves r²SCAN's. The code is our DFT code, but for the crystal, the spin–orbit shifts and the glass's ε∞, which are VASP's.", "check_against_measurements": {"summary": "This method failed its check, against 20 barriers for holes by photoemission on MoS₂ and WS₂ of one or more layers. A change of insulator was 1.31 eV off (root mean square), where 0.5 was allowed and predicting no change gives 1.28. The values were 1.0 eV off, and the worst, one each of TiO₂ and ZnO, 2.5 eV. Three changes of channel on silica were 0.95 eV off, against 0.57. Six conduction edges by internal photoemission were from 0.4 eV too low to 1.4 eV too high. These figures are from before hydrogen was tethered to the anions in the melt. The channel's gap, which the barrier for electrons subtracts, is unchecked, as are the density, the permittivity and the bonds.", "properties": {}}, "caveats": ["The barriers rest on the dipoles of the film's faces, which the potential and the assumed amount of hydrogen set, and the standard errors leave that out. The potential feels no long-range field, and nothing keeps a film unpolarised. So a stack's barriers are for the film's middle, between faces whose own can differ by 2 eV. An insulator that is grown on a sheet may meet it quite differently, and its screening of the sheet's gap isn't included.", "A stack has a gap if r²SCAN gives it over 0.3 eV at its one k-point. The others are averaged in, and the mean is unsound if they are the majority.", "By our own rule, a cell is partly crystallised if its cations' strongest Bragg peak is over half a perfect crystal's. Glassy ones have 0.15 to 0.4 of it, and some lie between.", "The hybrid's gaps of these glasses can miss those of real films by about 2 eV either way. Silica's is 9.9 eV against a measured 8.9 (Afanas'ev and Stesmans, 2000).", "The quick quench leaves defects in some films, such as molecules of water, or silicon with under four anions."], "this_stack": {"electron_barrier_ev": 3.095, "hole_barrier_ev": 0.813, "r2scan_gap_at_one_k_point_ev": 1.487}, "mean_of_all_stacks": {"electron_barrier_ev": 3.022, "hole_barrier_ev": 0.886, "percent_with_a_gap": 100.0}, "partly_crystallised": false, "strongest_bragg_peak_of_the_cations": 0.379, "closest_pair_across_without_hydrogen": {"atoms": "S–O", "angstrom": 2.95}, "hydrogens_on_no_anion": 0, "oxygens_with_two_or_more_hydrogens": 0, "quench_ps": 15.3, "structure_from_learned_potential": {"lattice_angstrom": [[11.0, 0.0, 0.0], [-5.5, 9.526, 0.0], [0.0, 0.0, 25.032]], "sites_fractional": [["Mo", 0.1879, 0.6714, 0.0595], ["S", 0.8532, 0.3384, 0.9978], ["S", 0.854, 0.3354, 0.1207], ["Mo", 0.3535, 0.0039, 0.06], ["S", 0.0204, 0.6713, 0.9978], ["S", 0.0217, 0.6723, 0.1214], ["Mo", 0.1891, 0.1712, 0.0587], ["S", 0.8539, 0.8366, 0.9975], ["S", 0.8537, 0.838, 0.1217], ["Mo", 0.3538, 0.5044, 0.0595], ["S", 0.0218, 0.171, 0.9966], ["S", 0.0245, 0.1721, 0.1201], ["Mo", 0.5202, 0.837, 0.0595], ["S", 0.188, 0.5054, 0.9972], ["S", 0.1872, 0.5045, 0.1214], ["Mo", 0.52, 0.3377, 0.06], ["S", 0.1875, 0.003, 0.9974], ["S", 0.1873, 0.0054, 0.1219], ["Mo", 0.6871, 0.6703, 0.0599], ["S", 0.3553, 0.3387, 0.9972], ["S", 0.3532, 0.338, 0.1216], ["Mo", 0.8556, 0.0045, 0.0592], ["S", 0.5209, 0.6703, 0.9978], ["S", 0.5202, 0.6702, 0.1217], ["Mo", 0.686, 0.1708, 0.0596], ["S", 0.3541, 0.8382, 0.9975], ["S", 0.3537, 0.8378, 0.1218], ["Mo", 0.8534, 0.5047, 0.0599], ["S", 0.5194, 0.1709, 0.9978], ["S", 0.5197, 0.171, 0.1223], ["Mo", 0.0206, 0.8379, 0.0598], ["S", 0.6865, 0.5038, 0.9978], ["S", 0.6865, 0.5041, 0.1222], ["Mo", 0.0221, 0.3378, 0.0589], ["S", 0.6882, 0.0062, 0.998], ["S", 0.6882, 0.0049, 0.1208], ["Hf", 0.9437, 0.853, 0.4494], ["O", 0.6146, 0.8039, 0.7083], ["O", 0.1943, 0.4711, 0.5748], ["Mg", 0.8859, 0.2734, 0.486], ["O", 0.0436, 0.4717, 0.4721], ["Mg", 0.9716, 0.1277, 0.398], ["Mg", 0.973, 0.5611, 0.5268], ["O", 0.7776, 0.3754, 0.7565], ["O", 0.6213, 0.8686, 0.8867], ["O", 0.3518, 0.4032, 0.4873], ["O", 0.0705, 0.7947, 0.2873], ["O", 0.6418, 0.5875, 0.7429], ["Hf", 0.1973, 0.8875, 0.5595], ["Mg", 0.8767, 0.5767, 0.3957], ["O", 0.0269, 0.3436, 0.2966], ["Mg", 0.2122, 0.1604, 0.4585], ["O", 0.2363, 0.7412, 0.5151], ["O", 0.3956, 0.0019, 0.8325], ["O", 0.0273, 0.4651, 0.6657], ["O", 0.2153, 0.9007, 0.7458], ["Hf", 0.385, 0.1158, 0.7636], ["O", 0.48, 0.3054, 0.291], ["Mg", 0.6193, 0.419, 0.7749], ["O", 0.8715, 0.2346, 0.406], ["O", 0.1269, 0.9773, 0.5047], ["O", 0.0249, 0.9173, 0.6078], ["Mg", 0.4531, 0.9992, 0.628], ["O", 0.3799, 0.9942, 0.303], ["Mg", 0.7808, 0.7703, 0.7088], ["Mg", 0.9274, 0.5434, 0.7089], ["O", 0.2978, 0.855, 0.3988], ["O", 0.5414, 0.4352, 0.5849], ["Mg", 0.9677, 0.5789, 0.2932], ["Mg", 0.8589, 0.2876, 0.2511], ["O", 0.416, 0.5051, 0.6524], ["O", 0.8971, 0.1482, 0.2198], ["Mg", 0.7995, 0.0316, 0.8658], ["O", 0.6532, 0.673, 0.2919], ["O", 0.3344, 0.7264, 0.6644], ["O", 0.6324, 0.6046, 0.4712], ["O", 0.4832, 0.6535, 0.5555], ["O", 0.6117, 0.1887, 0.6134], ["O", 0.962, 0.0132, 0.8447], ["O", 0.8688, 0.3589, 0.5584], ["O", 0.3405, 0.4715, 0.3044], ["Mg", 0.0558, 0.948, 0.3296], ["Hf", 0.3446, 0.3167, 0.3431], ["Mg", 0.7262, 0.101, 0.5887], ["O", 0.2161, 0.1311, 0.7364], ["Mg", 0.4683, 0.679, 0.2815], ["Mg", 0.6374, 0.4917, 0.3087], ["Mg", 0.6343, 0.9795, 0.7327], ["Mg", 0.5147, 0.9159, 0.8387], ["O", 0.216, 0.2114, 0.5754], ["O", 0.7074, 0.7029, 0.6299], ["O", 0.0404, 0.1829, 0.4845], ["Mg", 0.9304, 0.1216, 0.6791], ["Mg", 0.3563, 0.1287, 0.2622], ["O", 0.9883, 0.2475, 0.7704], ["O", 0.2616, 0.9559, 0.6369], ["Mg", 0.0421, 0.1011, 0.7773], ["Hf", 0.0214, 0.0615, 0.5555], ["Hf", 0.1179, 0.4146, 0.7299], ["Mg", 0.461, 0.62, 0.4659], ["Mg", 0.173, 0.609, 0.6176], ["Mg", 0.5488, 0.1026, 0.4905], ["Mg", 0.0148, 0.3376, 0.6065], ["O", 0.9064, 0.4773, 0.2282], ["O", 0.7545, 0.4521, 0.6537], ["Hf", 0.5524, 0.4055, 0.449], ["Hf", 0.1026, 0.9365, 0.6869], ["O", 0.8533, 0.2288, 0.8774], ["Mg", 0.6808, 0.6583, 0.5463], ["Mg", 0.0317, 0.1705, 0.2749], ["Mg", 0.5961, 0.4961, 0.6634], ["O", 0.4985, 0.0507, 0.7145], ["O", 0.8456, 0.8758, 0.519], ["O", 0.4267, 0.7734, 0.7835], ["Mg", 0.2415, 0.7987, 0.3222], ["O", 0.0697, 0.6011, 0.3636], ["O", 0.6925, 0.0465, 0.8035], ["O", 0.9413, 0.9711, 0.7153], ["O", 0.5725, 0.8518, 0.3397], ["Mg", 0.8229, 0.2488, 0.8021], ["O", 0.5266, 0.469, 0.3764], ["Mg", 0.5555, 0.9841, 0.2867], ["Hf", 0.2811, 0.7647, 0.7373], ["O", 0.8093, 0.5796, 0.5502], ["Hf", 0.1709, 0.6711, 0.4405], ["Hf", 0.1826, 0.4876, 0.3389], ["Mg", 0.3808, 0.0549, 0.3802], ["O", 0.2895, 0.5818, 0.4181], ["O", 0.3751, 0.2136, 0.4122], ["O", 0.5387, 0.849, 0.2338], ["O", 0.9145, 0.1284, 0.5997], ["O", 0.4992, 0.297, 0.7074], ["O", 0.9102, 0.0001, 0.3168], ["O", 0.5248, 0.8226, 0.4683], ["Hf", 0.6861, 0.375, 0.5706], ["O", 0.1942, 0.1339, 0.2935], ["Hf", 0.527, 0.7227, 0.6365], ["O", 0.95, 0.7326, 0.6936], ["Mg", 0.4936, 0.8861, 0.4022], ["O", 0.4791, 0.2659, 0.814], ["O", 0.7183, 0.0979, 0.5104], ["Mg", 0.1717, 0.393, 0.4592], ["Hf", 0.7316, 0.2623, 0.3706], ["Hf", 0.6683, 0.2554, 0.69], ["O", 0.793, 0.4594, 0.3295], ["O", 0.7664, 0.1422, 0.6868], ["O", 0.1085, 0.5932, 0.7553], ["O", 0.067, 0.6926, 0.5899], ["Hf", 0.3455, 0.4185, 0.5717], ["O", 0.8113, 0.9289, 0.4184], ["O", 0.4062, 0.984, 0.5461], ["Mg", 0.8955, 0.6959, 0.6152], ["O", 0.9944, 0.6955, 0.4588], ["O", 0.0871, 0.0117, 0.4046], ["O", 0.1696, 0.3054, 0.3856], ["O", 0.5606, 0.278, 0.5082], ["O", 0.5622, 0.0953, 0.4086], ["Hf", 0.7455, 0.8287, 0.3435], ["Mg", 0.44, 0.819, 0.5362], ["O", 0.2767, 0.6605, 0.2942], ["O", 0.7276, 0.4023, 0.4279], ["O", 0.5647, 0.9072, 0.6039], ["Mg", 0.7234, 0.9375, 0.483], ["Mg", 0.4921, 0.6373, 0.7583], ["O", 0.1216, 0.2855, 0.6737], ["O", 0.3084, 0.4651, 0.7528], ["Mg", 0.3129, 0.3253, 0.7005], ["O", 0.8732, 0.7513, 0.375], ["O", 0.7009, 0.1748, 0.2987], ["H", 0.085, 0.8192, 0.25], ["H", 0.5043, 0.8424, 0.1981], ["H", 0.8259, 0.0565, 0.2086], ["H", 0.9507, 0.5134, 0.1944], ["H", 0.9887, 0.9573, 0.8654], ["H", 0.4326, 0.083, 0.8559], ["H", 0.9206, 0.2944, 0.9019], ["H", 0.5947, 0.8087, 0.9174]]}, "structure_after_r2scan": {"lattice_angstrom": [[11.0, 0.0, 0.0], [-5.5, 9.526, 0.0], [0.0, 0.0, 25.032]], "sites_fractional": [["Mo", 0.2476, 0.6799, 0.0562], ["S", 0.9161, 0.3486, 0.9949], ["S", 0.9148, 0.3456, 0.1183], ["Mo", 0.4153, 0.0148, 0.0562], ["S", 0.0808, 0.6808, 0.9943], ["S", 0.0825, 0.681, 0.1191], ["Mo", 0.2487, 0.181, 0.0567], ["S", 0.9156, 0.8476, 0.9946], ["S", 0.915, 0.8474, 0.1195], ["Mo", 0.4149, 0.5137, 0.0567], ["S", 0.082, 0.1808, 0.9942], ["S", 0.0826, 0.1808, 0.1194], ["Mo", 0.5817, 0.8471, 0.0555], ["S", 0.2483, 0.5134, 0.9941], ["S", 0.2487, 0.5144, 0.1193], ["Mo", 0.5821, 0.3476, 0.0567], ["S", 0.2479, 0.0142, 0.9942], ["S", 0.2497, 0.0152, 0.1194], ["Mo", 0.7486, 0.6805, 0.0568], ["S", 0.4153, 0.3473, 0.9943], ["S", 0.4154, 0.3475, 0.1193], ["Mo", 0.9158, 0.0146, 0.057], ["S", 0.5818, 0.6788, 0.9943], ["S", 0.5816, 0.6814, 0.1189], ["Mo", 0.7484, 0.1803, 0.0563], ["S", 0.4137, 0.8472, 0.9936], ["S", 0.4145, 0.8473, 0.1173], ["Mo", 0.9148, 0.5142, 0.057], ["S", 0.5824, 0.1813, 0.9938], ["S", 0.5818, 0.1804, 0.119], ["Mo", 0.0821, 0.8478, 0.057], ["S", 0.7487, 0.5141, 0.9944], ["S", 0.748, 0.514, 0.1194], ["Mo", 0.0824, 0.347, 0.0569], ["S", 0.7508, 0.0154, 0.9941], ["S", 0.7462, 0.012, 0.1181], ["Hf", 0.9266, 0.8486, 0.45], ["O", 0.5976, 0.8014, 0.7088], ["O", 0.1779, 0.4676, 0.5768], ["Mg", 0.8694, 0.2715, 0.4861], ["O", 0.0279, 0.4688, 0.4721], ["Mg", 0.9563, 0.1249, 0.3997], ["Mg", 0.9571, 0.5587, 0.5277], ["O", 0.76, 0.3739, 0.7586], ["O", 0.6011, 0.8712, 0.8896], ["O", 0.3362, 0.4001, 0.4877], ["O", 0.0559, 0.7924, 0.2868], ["O", 0.6233, 0.5844, 0.7445], ["Hf", 0.1811, 0.887, 0.5611], ["Mg", 0.8635, 0.5745, 0.3941], ["O", 0.0129, 0.3437, 0.2977], ["Mg", 0.1968, 0.1565, 0.4596], ["O", 0.2193, 0.7403, 0.5155], ["O", 0.3739, 0.9987, 0.835], ["O", 0.0094, 0.4631, 0.6673], ["O", 0.1985, 0.8991, 0.7472], ["Hf", 0.3674, 0.1141, 0.7644], ["O", 0.4665, 0.304, 0.2918], ["Mg", 0.6017, 0.4166, 0.7768], ["O", 0.8557, 0.2319, 0.4056], ["O", 0.1085, 0.9727, 0.5054], ["O", 0.0092, 0.9169, 0.6091], ["Mg", 0.4369, 0.9979, 0.629], ["O", 0.3661, 0.9896, 0.3036], ["Mg", 0.7633, 0.7667, 0.7099], ["Mg", 0.9101, 0.5417, 0.7107], ["O", 0.2822, 0.8524, 0.3996], ["O", 0.5242, 0.432, 0.5858], ["Mg", 0.9555, 0.5759, 0.2915], ["Mg", 0.8479, 0.2853, 0.252], ["O", 0.3983, 0.5015, 0.6536], ["O", 0.8978, 0.1543, 0.2165], ["Mg", 0.7803, 0.0299, 0.8659], ["O", 0.6392, 0.6707, 0.2914], ["O", 0.3182, 0.7224, 0.6661], ["O", 0.6183, 0.6028, 0.4716], ["O", 0.4661, 0.6501, 0.5562], ["O", 0.5977, 0.1864, 0.6149], ["O", 0.9421, 0.0105, 0.8465], ["O", 0.8527, 0.3565, 0.559], ["O", 0.3258, 0.4696, 0.3047], ["Mg", 0.0382, 0.9433, 0.3305], ["Hf", 0.3301, 0.3157, 0.3444], ["Mg", 0.7079, 0.0973, 0.5875], ["O", 0.1985, 0.1297, 0.738], ["Mg", 0.4547, 0.6765, 0.2829], ["Mg", 0.6235, 0.4906, 0.3099], ["Mg", 0.6168, 0.9766, 0.7342], ["Mg", 0.4935, 0.9141, 0.8394], ["O", 0.1993, 0.2071, 0.5761], ["O", 0.6907, 0.6996, 0.631], ["O", 0.0238, 0.1795, 0.4846], ["Mg", 0.9096, 0.1133, 0.6784], ["Mg", 0.3429, 0.1259, 0.2652], ["O", 0.9747, 0.2509, 0.7769], ["O", 0.2449, 0.952, 0.639], ["Mg", 0.0245, 0.1012, 0.7786], ["Hf", 0.0039, 0.0587, 0.5558], ["Hf", 0.0979, 0.4111, 0.7321], ["Mg", 0.4458, 0.6174, 0.4668], ["Mg", 0.1559, 0.6058, 0.6194], ["Mg", 0.5324, 0.1, 0.4906], ["Mg", 0.9963, 0.335, 0.608], ["O", 0.9037, 0.4758, 0.2247], ["O", 0.7371, 0.4497, 0.6552], ["Hf", 0.5389, 0.404, 0.4494], ["Hf", 0.0854, 0.9343, 0.6885], ["O", 0.8334, 0.2264, 0.8805], ["Mg", 0.6643, 0.6548, 0.5472], ["Mg", 0.0219, 0.1725, 0.2771], ["Mg", 0.5781, 0.4925, 0.6646], ["O", 0.4821, 0.0485, 0.7163], ["O", 0.8295, 0.8732, 0.5194], ["O", 0.4091, 0.7718, 0.7843], ["Mg", 0.2249, 0.7942, 0.3233], ["O", 0.0565, 0.6008, 0.3628], ["O", 0.6725, 0.0446, 0.8055], ["O", 0.923, 0.9681, 0.7174], ["O", 0.5559, 0.8463, 0.3406], ["Mg", 0.8036, 0.247, 0.8036], ["O", 0.5112, 0.4686, 0.3771], ["Mg", 0.541, 0.9788, 0.2881], ["Hf", 0.2638, 0.7628, 0.7379], ["O", 0.7936, 0.5774, 0.5512], ["Hf", 0.1544, 0.6687, 0.4415], ["Hf", 0.1697, 0.488, 0.3398], ["Mg", 0.3651, 0.0519, 0.3809], ["O", 0.2731, 0.5789, 0.4181], ["O", 0.3604, 0.2115, 0.4129], ["O", 0.5327, 0.8483, 0.2339], ["O", 0.8958, 0.1245, 0.5999], ["O", 0.4818, 0.2936, 0.7092], ["O", 0.8941, 0.9975, 0.3153], ["O", 0.5078, 0.8194, 0.469], ["Hf", 0.6701, 0.3731, 0.5721], ["O", 0.1806, 0.1307, 0.295], ["Hf", 0.5098, 0.7195, 0.6369], ["O", 0.934, 0.7309, 0.6948], ["Mg", 0.4777, 0.8828, 0.4029], ["O", 0.4625, 0.2617, 0.8163], ["O", 0.7017, 0.0949, 0.5098], ["Mg", 0.1559, 0.3897, 0.4595], ["Hf", 0.7165, 0.2586, 0.3699], ["Hf", 0.6522, 0.2533, 0.6915], ["O", 0.7802, 0.4559, 0.3269], ["O", 0.7528, 0.1427, 0.691], ["O", 0.0925, 0.5921, 0.7569], ["O", 0.0517, 0.6916, 0.591], ["Hf", 0.3287, 0.4147, 0.5722], ["O", 0.7943, 0.9246, 0.4183], ["O", 0.3897, 0.9834, 0.5471], ["Mg", 0.8788, 0.694, 0.6164], ["O", 0.9772, 0.6913, 0.4582], ["O", 0.0701, 0.0087, 0.4054], ["O", 0.1536, 0.3025, 0.3852], ["O", 0.5504, 0.278, 0.5082], ["O", 0.5477, 0.0931, 0.4079], ["Hf", 0.7313, 0.8265, 0.3433], ["Mg", 0.4223, 0.816, 0.5368], ["O", 0.2626, 0.6592, 0.293], ["O", 0.7118, 0.3997, 0.4254], ["O", 0.5478, 0.9044, 0.6046], ["Mg", 0.7065, 0.9337, 0.483], ["Mg", 0.4732, 0.6347, 0.758], ["O", 0.099, 0.279, 0.6766], ["O", 0.2894, 0.4635, 0.7539], ["Mg", 0.2939, 0.3239, 0.7016], ["O", 0.8593, 0.7497, 0.374], ["O", 0.6879, 0.1697, 0.2975], ["H", 0.0756, 0.8226, 0.2501], ["H", 0.4934, 0.84, 0.1991], ["H", 0.822, 0.0589, 0.2135], ["H", 0.9732, 0.5091, 0.1969], ["H", 0.964, 0.9464, 0.864], ["H", 0.4119, 0.0828, 0.8568], ["H", 0.9175, 0.2938, 0.8982], ["H", 0.5752, 0.7968, 0.9148]]}, "definitions": "The barrier for holes is the channel's valence edge less the insulator's, and that for electrons is the insulator's conduction edge less the channel's. By our own rule, the glass's valence edge passes over one filled level for every 20 anions, which in oxides usually puts it 0.2 to 0.7 eV under the highest, and with nitrogen can put it further. Its conduction edge passes over up to as many empty levels that are spread over fewer than ten atoms.", "run_times": ["r²SCAN and HSE06 on the channel in our DFT code, 2 runs (3 to 12 atoms): 8 to 30 s each on 16 vCPUs (AMD EPYC, Intel Xeon).", "melt, quench and vibrations of the glass with PET-MAD, 6 runs (115 atoms): 2,476 to 5,601 s each on 4 vCPUs (AMD EPYC).", "r²SCAN relaxation of the glass in our DFT code, 6 runs (115 atoms): 113 to 581 s each on 16 vCPUs (AMD EPYC, Intel Xeon).", "levels of the glass in our DFT code, once with HSE06 and twice with dielectric-dependent PBE0, 6 runs (115 atoms): 352 to 670 s each on 16 vCPUs (AMD EPYC, Intel Xeon).", "melt and quench of the film with PET-MAD, 16 runs (141 atoms): 2,370 to 2,700 s each on 4 vCPUs (AMD EPYC).", "relaxation of the sheet on the film with PET-MAD and D3, 16 runs (177 atoms): 572 to 743 s each on 4 vCPUs (AMD EPYC).", "r²SCAN+rVV10 relaxation of the stack in our DFT code, 16 runs (177 atoms): 87 to 175 s each on 16 vCPUs (AMD EPYC, Intel Xeon)."]}